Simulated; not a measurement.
{"material": "Hf0.5Zr0.5O2 with Al on 6.25% of the cation sites, Si on 3.12% of the cation sites and compensating vacancies on 1.56% of the O sites, stress-free", "wanted": "its permittivity, stiffness and piezoelectric constants", "series": ["Fluorite oxides with 2 Al on cation sites, 1 Si on cation sites and 1 anion vacancy, in a cell of 32 formula units, stress-free: the host changes", "Hf0.5Zr0.5O2 with 2 X on cation sites, 1 Si on cation sites and 1 anion vacancy, in a cell of 32 formula units, stress-free: the element X changes", "Hf0.5Zr0.5O2 with 2 Al on cation sites, 1 X on cation sites and 1 anion vacancy, in a cell of 32 formula units, stress-free: the element X changes", "Hf0.5Zr0.5O2 with 2n Al on cation sites, n Si on cation sites and n anion vacancies, in a cell of 32 formula units, stress-free: the number n changes"], "method": "Plane-wave PAW DFT in our DFT code, at 0 K, in a neutral periodic cell of 32 formula units, Zr15Hf14Al2SiO63, with a smooth cutoff centred at 570 eV (510 in HSE06). Structures were searched with the learned potential PET-MAD, and relaxed on the forces of r²SCAN+rVV10. The cations are in one fixed quasi-random arrangement. Vacancies and guest anions are on the lowest sites that a search of each stress-free phase found. The search for the tetragonal phase leans against forms in which Hf and Zr lose their eighth bond, so such a form can lie lower. The cell's edges are relaxed and its angles held, but for the monoclinic one. Values in r²SCAN, PBEsol, LDA and HSE06 are each relaxed again in that functional, on its own lattice. Gaps are between the last filled and the first empty level on four k-points that include Γ, after a search for lower electronic states. Optical permittivities and Born charges are by perturbation theory, on k-points that our DFT code refines. The ions' harmonic response, the stiffness and the Berry phases are by finite differences on the k-point (¼, ¼, ¼), and in HSE06 on those four points.", "definitions": "Permittivities are relative and at fixed strain, stiffnesses are at fixed field, and piezoelectric constants are the proper ones. All are those of one domain, with no part from moving walls, hopping defects or a change of phase. Axes 1, 2 and 3 are x, y and z, which lie along or near each cell's a, b and c. In the polar phase a is the long axis, and c points along the polarisation as counted from the fluorite structure. The tetragonal phase has a cell like the fluorite's, and its fourfold axis is that of its largest shift, which is usually a. d33f is along c, with the plane across it clamped. A mean is a third of the trace. The effective polar frequency is that at which one vibration with all the Born charges' strength would give the ions' part of the permittivity. The shifts are means along axis 3, for a field or a strain along it, and linearity is tested only there. Coordinations are Hoppe's effective ones.", "known_errors": ["Mean errors of r²SCAN+rVV10 against measurements at room temperature, with marks that were set beforehand: monoclinic and polar fluorites' static permittivity, 17% on 4 values (mark 25%); bulk yttria-stabilised zirconia's static permittivity, 21% on 4 values (mark 20%) and 44% on 1 change with doping, which misses; doped tetragonal and cubic films' static permittivity, 41% on 6 values (mark 25%), which misses; yttria-stabilised zirconia's optical permittivity, 9% on 1 value (mark 10%).", "For HfO2 and its alloys alone, the sizes were off by these amounts: static permittivity −31 to +145% (8 values).", "For ZrO2 and its alloys alone, the sizes were off by these amounts: static permittivity −11 to +27% (6 values); optical permittivity +9% (1 value).", "Laboratories differ by up to about half on these permittivities. Stiffnesses, piezoelectric constants, strained films and uncompensated vacancies weren't checked against measurements.", "Against denser k-meshes, in one or two doped cells, the semilocal permittivities, stiffnesses and e33 moved by 0.2% at most, and the shears' e by under 2%, but the one k-point splits tetragonal HfO2's two equal principal values by up to 6%.", "In 16 polar cells VASP, along our DFT code's patterns of shifts, differed on average by 2.9% in the ions' part of ε33, 3.7% in e33 and 0.6% in C33.", "In 3 doped hafnias, the standard deviation between two or three quasi-random arrangements was 0 to 2% in the monoclinic phase's mean static permittivity, 1 to 5% in the polar one's, 18 to 39% in the tetragonal one's and 7 to 43% in e33.", "In 5 doped zirconias, the standard deviation between two or three quasi-random arrangements was 0 to 1% in the monoclinic phase's mean static permittivity, 1 to 10% in the polar one's, 2 to 7% in the tetragonal one's and 3 to 32% in e33."], "doubts": ["Some of these results are doubtful; see the notes after them."], "phases": {"polar orthorhombic (Pca2₁)": {"mean_static_permittivity": {"r²SCAN+rVV10": 28.2, "r²SCAN": 28.5, "PBEsol": 30.0, "LDA": 28.3, "HSE06": 27.4}, "static_permittivity_11_22_33": {"r²SCAN+rVV10": [19.6, 27.4, 37.5], "r²SCAN": [19.9, 28.8, 36.8], "PBEsol": [21.0, 29.1, 40.1], "LDA": [20.0, 27.1, 37.9], "HSE06": [19.5, 27.8, 35.0]}, "mean_optical_permittivity": {"r²SCAN+rVV10": 4.75, "r²SCAN": 4.72, "PBEsol": 5.17, "LDA": 5.17, "HSE06": 4.42}, "e33_C_per_m2": {"r²SCAN+rVV10": -1.64, "r²SCAN": -1.59, "PBEsol": -1.57, "LDA": -1.46, "HSE06": -1.67}, "e31_C_per_m2": {"r²SCAN+rVV10": -1.88, "r²SCAN": -2.04, "PBEsol": -1.77, "LDA": -1.24, "HSE06": -2.17}, "e32_C_per_m2": {"r²SCAN+rVV10": -1.6, "r²SCAN": -1.52, "PBEsol": -1.65, "LDA": -1.6, "HSE06": -1.49}, "e15_C_per_m2": {"r²SCAN+rVV10": -0.4, "r²SCAN": -0.4, "PBEsol": -0.47, "LDA": -0.35, "HSE06": -0.43}, "e24_C_per_m2": {"r²SCAN+rVV10": 0.83, "r²SCAN": 0.81, "PBEsol": 0.89, "LDA": 0.92, "HSE06": 0.7}, "d33_pm_per_V": {"r²SCAN+rVV10": -2.7, "r²SCAN": -2.3, "PBEsol": -3.3, "LDA": -2.5, "HSE06": -2.5}, "d31_pm_per_V": {"r²SCAN+rVV10": -5.0, "r²SCAN": -6.0, "PBEsol": -4.9, "LDA": -1.8, "HSE06": -6.8}, "d32_pm_per_V": {"r²SCAN+rVV10": -1.8, "r²SCAN": -1.4, "PBEsol": -2.1, "LDA": -3.1, "HSE06": -1.0}, "d15_pm_per_V": {"r²SCAN+rVV10": -12.5, "r²SCAN": -12.7, "PBEsol": -22.1, "LDA": -10.1, "HSE06": -17.5}, "d24_pm_per_V": {"r²SCAN+rVV10": 11.1, "r²SCAN": 11.0, "PBEsol": 12.0, "LDA": 12.3, "HSE06": 8.8}, "d33f_pm_per_V": {"r²SCAN+rVV10": -4.53, "r²SCAN": -4.0, "PBEsol": -5.26, "LDA": -4.13, "HSE06": -4.1}, "C11_C22_C33_GPa": {"r²SCAN+rVV10": [300, 392, 399], "r²SCAN": [272, 386, 390], "PBEsol": [294, 374, 385], "LDA": [338, 397, 410], "HSE06": [257, 391, 391]}, "C23_C13_C12_GPa": {"r²SCAN+rVV10": [139, 93, 122], "r²SCAN": [135, 79, 112], "PBEsol": [135, 96, 120], "LDA": [145, 118, 138], "HSE06": [133, 69, 106]}, "C44_C55_C66_GPa": {"r²SCAN+rVV10": [74, 33, 85], "r²SCAN": [75, 32, 79], "PBEsol": [69, 23, 81], "LDA": [74, 38, 90], "HSE06": [77, 25, 80]}, "Hill_bulk_and_shear_moduli_GPa": {"r²SCAN+rVV10": [197, 77], "r²SCAN": [184, 75], "PBEsol": [192, 68], "LDA": [215, 81], "HSE06": [177, 72]}, "gap_eV": {"r²SCAN+rVV10": 4.07, "r²SCAN": 4.09, "PBEsol": 3.63, "LDA": 3.63, "HSE06": 5.27}, "lattice_constants_A": {"r²SCAN+rVV10": [5.248, 4.991, 5.042], "r²SCAN": [5.272, 5.001, 5.055], "PBEsol": [5.236, 4.989, 5.035], "LDA": [5.18, 4.952, 4.995], "HSE06": [5.265, 4.995, 5.049]}, "what_explains_them_in_r²SCAN+rVV10": {"volume_per_cation_site_A3": 33.02, "density_g_per_cm3": 7.79, "by_element": {"Al": {"coordination": 5.0, "bond_A": 1.891, "bader_charge_e": 2.59, "mean_born_charge_e": 3.33, "shift_against_O_pm_per_MV_per_cm": 1.52, "shift_against_O_pm_per_percent_of_strain": -1.8}, "Hf": {"coordination": 6.4, "bond_A": 2.117, "bader_charge_e": 2.73, "mean_born_charge_e": 5.18, "shift_against_O_pm_per_MV_per_cm": 1.49, "shift_against_O_pm_per_percent_of_strain": -1.03}, "Zr": {"coordination": 6.4, "bond_A": 2.133, "bader_charge_e": 2.69, "mean_born_charge_e": 5.28, "shift_against_O_pm_per_MV_per_cm": 1.35, "shift_against_O_pm_per_percent_of_strain": -1.11}, "Si": {"coordination": 5.8, "bond_A": 1.807, "bader_charge_e": 3.32, "mean_born_charge_e": 4.41, "shift_against_O_pm_per_MV_per_cm": 0.84, "shift_against_O_pm_per_percent_of_strain": -0.4}, "O": {"coordination": 3.1, "bond_A": 2.089, "bader_charge_e": -1.38, "mean_born_charge_e": -2.58}}, "largest_shear_stress_that_the_held_shape_leaves_GPa": 0.6, "anions'_mean_polar_shift_A": 0.195, "vacancies'_and_guest_anions'_sites": [{"what": "anion vacancy", "bonded_sites": ["Al", "Zr", "Zr"], "nearest_dopant_A": 2.1}], "effective_polar_frequency_per_cm": 270, "ions'_part_of_the_permittivity_33": {"linear": 32.8, "between fields of ±1 MV/cm": 32.8}, "with_the_ions_clamped": {"e33_C_per_m2": 0.48, "C33_GPa": 457}, "ions'_part_of_e33_C_per_m2": {"linear": -2.12, "between strains of ±0.5%": -2.13}}}, "tetragonal (P4₂/nmc)": {"mean_static_permittivity": {"r²SCAN+rVV10": 30.6, "r²SCAN": 31.4, "PBEsol": 33.0, "LDA": 29.7, "HSE06": 31.7}, "static_permittivity's_principal_values": {"r²SCAN+rVV10": [19.3, 33.5, 38.9], "r²SCAN": [19.8, 34.5, 39.7], "PBEsol": [20.4, 35.9, 42.7], "LDA": [19.5, 33.7, 35.9], "HSE06": [19.7, 33.6, 41.9]}, "mean_optical_permittivity": {"r²SCAN+rVV10": 4.72, "r²SCAN": 4.69, "PBEsol": 5.13, "LDA": 5.13, "HSE06": 4.4}, "Hill_bulk_and_shear_moduli_GPa": {"r²SCAN+rVV10": [184, 54]}, "gap_eV": {"r²SCAN+rVV10": 4.44, "r²SCAN": 4.46, "PBEsol": 3.91, "LDA": 3.91, "HSE06": 5.67}, "lattice_constants_A": {"r²SCAN+rVV10": [5.197, 5.04, 5.061], "r²SCAN": [5.218, 5.05, 5.072], "PBEsol": [5.185, 5.035, 5.058], "LDA": [5.131, 4.996, 5.019], "HSE06": [5.207, 5.045, 5.066]}, "share_of_Hf_and_Zr_with_eight_bonds_of_those_that_vacancies_allow": {"r²SCAN+rVV10": 0.39, "r²SCAN": 0.35, "PBEsol": 0.39, "LDA": 0.43, "HSE06": 0.39}, "what_explains_them_in_r²SCAN+rVV10": {"volume_per_cation_site_A3": 33.14, "density_g_per_cm3": 7.762, "by_element": {"Al": {"coordination": 4.8, "bond_A": 1.863, "bader_charge_e": 2.59, "mean_born_charge_e": 3.26, "shift_against_O_pm_per_MV_per_cm": 0.76}, "Hf": {"coordination": 6.4, "bond_A": 2.122, "bader_charge_e": 2.73, "mean_born_charge_e": 5.19, "shift_against_O_pm_per_MV_per_cm": 1.31}, "Zr": {"coordination": 6.5, "bond_A": 2.141, "bader_charge_e": 2.69, "mean_born_charge_e": 5.29, "shift_against_O_pm_per_MV_per_cm": 1.17}, "Si": {"coordination": 4.0, "bond_A": 1.639, "bader_charge_e": 3.31, "mean_born_charge_e": 3.51, "shift_against_O_pm_per_MV_per_cm": 0.45}, "O": {"coordination": 3.1, "bond_A": 2.082, "bader_charge_e": -1.38, "mean_born_charge_e": -2.57}}, "largest_shear_stress_that_the_held_shape_leaves_GPa": 2.2, "anions'_mean_tetragonal_shift_along_a_b_c_A": [0.31, 0.01, 0.07], "vacancies'_and_guest_anions'_sites": [{"what": "anion vacancy", "bonded_sites": ["Hf", "Si", "Zr", "Zr"], "nearest_dopant_A": 2.1}], "effective_polar_frequency_per_cm": 255, "ions'_part_of_the_permittivity_33": {"linear": 28.5, "between fields of ±1 MV/cm": 28.5}}}, "monoclinic (P2₁/c)": {"mean_static_permittivity": {"r²SCAN+rVV10": 17.9, "r²SCAN": 18.2, "PBEsol": 19.3, "LDA": 18.0, "HSE06": 17.6}, "static_permittivity's_principal_values": {"r²SCAN+rVV10": [15.2, 18.2, 20.3], "r²SCAN": [15.5, 18.6, 20.5], "PBEsol": [16.3, 19.1, 22.6], "LDA": [15.3, 18.2, 20.4], "HSE06": [15.3, 17.9, 19.7]}, "mean_optical_permittivity": {"r²SCAN+rVV10": 4.56, "r²SCAN": 4.53, "PBEsol": 4.94, "LDA": 4.95, "HSE06": 4.25}, "Hill_bulk_and_shear_moduli_GPa": {"r²SCAN+rVV10": [203, 87]}, "gap_eV": {"r²SCAN+rVV10": 4.3, "r²SCAN": 4.33, "PBEsol": 3.71, "LDA": 3.65, "HSE06": 5.49}, "lattice_constants_A": {"r²SCAN+rVV10": [5.32, 5.109, 5.123], "r²SCAN": [5.337, 5.123, 5.134], "PBEsol": [5.301, 5.104, 5.135], "LDA": [5.242, 5.06, 5.104], "HSE06": [5.328, 5.123, 5.127]}, "what_explains_them_in_r²SCAN+rVV10": {"angles_deg": [90.0, 90.0, 99.1], "volume_per_cation_site_A3": 34.37, "density_g_per_cm3": 7.484, "by_element": {"Al": {"coordination": 5.3, "bond_A": 1.93, "bader_charge_e": 2.59, "mean_born_charge_e": 3.39, "shift_against_O_pm_per_MV_per_cm": 0.54}, "Hf": {"coordination": 6.4, "bond_A": 2.115, "bader_charge_e": 2.72, "mean_born_charge_e": 5.1, "shift_against_O_pm_per_MV_per_cm": 0.54}, "Zr": {"coordination": 6.3, "bond_A": 2.121, "bader_charge_e": 2.68, "mean_born_charge_e": 5.19, "shift_against_O_pm_per_MV_per_cm": 0.55}, "Si": {"coordination": 4.0, "bond_A": 1.671, "bader_charge_e": 3.29, "mean_born_charge_e": 3.72, "shift_against_O_pm_per_MV_per_cm": 0.29}, "O": {"coordination": 3.1, "bond_A": 2.078, "bader_charge_e": -1.38, "mean_born_charge_e": -2.54}}, "largest_shear_stress_that_the_held_shape_leaves_GPa": 1.1, "vacancies'_and_guest_anions'_sites": [{"what": "anion vacancy", "bonded_sites": ["Hf", "Si", "Zr"], "nearest_dopant_A": 2.1}], "effective_polar_frequency_per_cm": 349, "ions'_part_of_the_permittivity_33": {"linear": 13.6, "between fields of ±1 MV/cm": 13.6}}}}, "changes": {"from": "Hf0.5Zr0.5O2, stress-free", "the polar phase's mean static permittivity": {"r²SCAN+rVV10": 5.3, "r²SCAN": 4.9, "PBEsol": 5.8, "LDA": 5.6, "HSE06": 4.7, "methods_agree_on_the_sign": "yes"}, "the polar phase's e33, in C/m²": {"r²SCAN+rVV10": -0.12, "r²SCAN": -0.22, "PBEsol": -0.13, "LDA": 0.15, "HSE06": -0.32, "methods_agree_on_the_sign": "no"}, "the polar phase's d33 with its plane clamped, in pm/V": {"r²SCAN+rVV10": -0.65, "r²SCAN": -0.52, "PBEsol": -1.44, "LDA": 0.03, "HSE06": -0.78, "methods_agree_on_the_sign": "too close to tell"}, "the tetragonal phase's mean static permittivity": {"r²SCAN+rVV10": -29.6, "r²SCAN": -45.9, "PBEsol": -30.4, "LDA": -16.5, "HSE06": -31.2, "methods_agree_on_the_sign": "yes"}, "the monoclinic phase's mean static permittivity": {"r²SCAN+rVV10": -0.6, "r²SCAN": -0.6, "PBEsol": -0.1, "LDA": -0.5, "HSE06": -0.5, "methods_agree_on_the_sign": "too close to tell"}}, "r²SCAN+rVV10_structure_of_the_polar_phase": {"cell_A": [[10.497, 0.0, 0.0], [0.0, 9.983, 0.0], [0.0, 0.0, 10.084]], "fractional_positions": {"Al": "0.0035 0.9992 0.9977; 0.4667 0.5055 0.4849", "Hf": "0.9829 0.9913 0.4989; 0.0112 0.7709 0.2411; 0.9920 0.4952 0.5018; 0.0069 0.2383 0.7479; 0.7343 0.7478 0.4986; 0.7392 0.2721 0.5244; 0.5151 0.7356 0.7341; 0.5171 0.7549 0.2461; 0.4707 0.4880 0.0077; 0.5102 0.2644 0.7497; 0.2734 0.9945 0.2463; 0.2350 0.7597 0.0002; 0.2330 0.7621 0.4973; 0.2273 0.2536 0.0013", "Zr": "0.0131 0.7615 0.7548; 0.9784 0.4887 0.9969; 0.0180 0.2534 0.2538; 0.7622 0.9856 0.7588; 0.7519 0.9952 0.2543; 0.7314 0.7356 0.9832; 0.7664 0.4911 0.2630; 0.7259 0.2671 0.9973; 0.4993 0.9941 0.9934; 0.4892 0.9935 0.5053; 0.5223 0.2668 0.2721; 0.2667 0.9888 0.7563; 0.2633 0.4953 0.7422; 0.2610 0.4936 0.2539; 0.2434 0.2580 0.5012", "Si": "0.7894 0.4984 0.7385", "O": "0.8588 0.8468 0.8698; 0.8857 0.8588 0.6202; 0.8589 0.8563 0.3699; 0.9034 0.9163 0.1206; 0.9243 0.5881 0.8125; 0.8155 0.5871 0.5862; 0.9314 0.5998 0.3311; 0.8199 0.5923 0.0869; 0.8287 0.3869 0.8720; 0.8983 0.3751 0.6402; 0.8668 0.3586 0.3865; 0.8802 0.3389 0.1228; 0.9155 0.1039 0.8754; 0.8387 0.1145 0.6141; 0.9215 0.0975 0.3318; 0.6076 0.8660 0.8656; 0.6401 0.8848 0.6202; 0.6128 0.8943 0.3699; 0.6523 0.8760 0.1173; 0.6872 0.6189 0.8105; 0.5645 0.6439 0.5595; 0.6822 0.6587 0.3216; 0.5648 0.6492 0.0705; 0.5822 0.3602 0.9078; 0.6703 0.3889 0.6763; 0.6089 0.4022 0.4100; 0.6322 0.3928 0.1437; 0.6646 0.1287 0.8576; 0.5819 0.1553 0.5921; 0.6825 0.1610 0.3542; 0.6131 0.1291 0.1145; 0.3617 0.8551 0.8762; 0.3876 0.8542 0.6246; 0.3650 0.8585 0.3735; 0.3993 0.8616 0.1224; 0.4282 0.5884 0.8290; 0.3213 0.5953 0.5653; 0.4319 0.5918 0.3209; 0.3095 0.5916 0.0762; 0.3445 0.3569 0.8716; 0.4049 0.3738 0.6205; 0.3668 0.3661 0.3805; 0.3817 0.3490 0.1300; 0.4285 0.0954 0.8281; 0.3280 0.0975 0.5840; 0.4315 0.0992 0.3352; 0.3319 0.0950 0.0726; 0.1057 0.8996 0.8872; 0.1355 0.8944 0.6283; 0.1109 0.8981 0.3765; 0.1519 0.8835 0.1334; 0.1777 0.6584 0.8254; 0.0719 0.6584 0.5775; 0.1760 0.6629 0.3216; 0.0563 0.6639 0.0658; 0.0921 0.3784 0.8732; 0.1422 0.3873 0.6233; 0.1157 0.3942 0.3756; 0.1298 0.3923 0.1229; 0.1735 0.1513 0.8260; 0.0741 0.1531 0.5742; 0.1852 0.1582 0.3253; 0.0722 0.1409 0.0829"}}, "notes_on_the_results": {"doubts": ["In r²SCAN+rVV10, r²SCAN and HSE06 the polar cell lies 25 to 28% of the way from the pure phase to the tetragonal phase, so its piezoelectric constants can be far from an undistorted one's.", "The polar phase's softest strain has a modulus of 30 GPa in r²SCAN+rVV10, 29 GPa in r²SCAN, 20 GPa in PBEsol, 34 GPa in LDA and 23 GPa in HSE06, so the constants d that involve it are uncertain.", "In every method the tetragonal cell has distorted with the cell's own period, and only 35 to 43% of the Hf and Zr that could have eight bonds keep them. That can halve its permittivity."]}, "run_times": ["one phase's search with PET-MAD, and its r²SCAN+rVV10 relaxations in our DFT code, 6 runs (95 atoms): 449 to 1,754 s each on 8 vCPUs (AMD EPYC).", "r²SCAN+rVV10 relaxations and responses to fields and strains, for 3 phases, in our DFT code (95 atoms): 3,284 s on 16 vCPUs (AMD EPYC).", "the phases relaxed again in r²SCAN, in our DFT code, with steps from PET-MAD (95 atoms): 476 s on 8 vCPUs (Intel Xeon).", "r²SCAN relaxations and responses to fields and strains, for 3 phases, in our DFT code (95 atoms): 2,554 s on 16 vCPUs (Intel Xeon 6975P-C).", "the phases relaxed again in PBEsol, in our DFT code, with steps from PET-MAD (95 atoms): 448 s on 8 vCPUs (Intel Xeon).", "PBEsol relaxations and responses to fields and strains, for 3 phases, in our DFT code (95 atoms): 2,503 s on 16 vCPUs (AMD EPYC 9755).", "the phases relaxed again in LDA, in our DFT code, with steps from PET-MAD (95 atoms): 401 s on 8 vCPUs (Intel Xeon).", "LDA relaxations and responses to fields and strains, for 3 phases, in our DFT code (95 atoms): 2,090 s on 16 vCPUs (Intel Xeon).", "HSE06 relaxations and responses to fields and strains, for 3 phases, in our DFT code (95 atoms): 450 s on one H100."]}